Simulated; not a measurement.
{"formula": "La3Ir2Ge4", "space_group": "C2/m", "property": "optical response and colour of a metal", "method": {"name": "r²SCAN", "program": "dft", "known_error": "In our tests on 21 metals, its reflectance near 633 nm missed the measured one by 4 percentage points in the median, but by 19 to 28 in copper, TiN and AuAl₂, and in an earlier test by 38 in VN."}, "notes": ["The spectrum is that of independent particles, without local fields or spin–orbit coupling. The free electrons' damping isn't calculated, but taken as 0.1 eV. The transitions between bands are smeared by 0.1 eV, and their lifetimes, which would smooth peaks and dips, are left out.", "A reflectance is a flat surface's at normal incidence, and the colour is that of its mirror reflection in daylight. They and ε are means over polarisations. The film is free-standing and has that mean ε, and the sunlight is AM1.5G. The sphere is far smaller than the wavelength, and a value for a range is a mean over photon energy. The dip is the lowest clear local minimum from 390 to 750 nm, and its place is only rough.", "r²SCAN misplaces the f levels of La, so the transitions from or to them are unreliable.", "The lowest plasmon is taken as the first energy at which ε₁ rises through zero with an ε₂ under 2, or under 5 if that zero is sharp. The strongest peak of energy loss can lie far higher. Over 8 eV ε₁ often grazes zero, so the plasmon can be many eV wide, and another zero could have counted. Its energy hasn't been tested against measurement."], "structure": {"cell": {"a": 11.613, "b": 4.246, "c": 8.547, "beta": 100.85}, "sites": [["La", "2a", 0, 0, 0], ["La", "4i", 0.3327, 0, 0.3457], ["Ir", "4i", 0.3966, 0, 0.7272], ["Ge", "4i", 0.0508, 0, 0.3799], ["Ge", "4i", 0.2663, 0, 0.9196]], "relaxed_in": "r²SCAN", "starting_structure": "a calculated one from the Alexandria database"}, "values": {"unscreened_plasma_energy_of_free_electrons_eV": 2.86, "least_unscreened_plasma_energy_over_polarisations_eV": 1.98, "polarisation_of_plasmon_and_onset": "in the direction in which the crystal conducts best", "lowest_plasmon_eV": 14.13, "interband_onset_eV": null, "reflectance_percent": {"450 nm": 44, "550 nm": 43, "633 nm": 42, "650 nm": 44}, "permittivity_at_633_nm": {"ε1": 3.8, "ε2": 12}, "dip_in_reflectance": {"wavelength_nm": 600, "reflectance_percent": 41}, "interband_ε2": {"0.5 eV": 50, "0.75 eV": 31, "1 eV": 26, "1.25 eV": 23, "1.5 eV": 17, "2 eV": 12, "3 eV": 14, "5 eV": 10}, "colour_CIELAB": {"L*": 71, "a*": -1, "b*": -2, "C*": 2}, "sunlight_absorbed_by_an_opaque_piece_percent": 50, "daylight_through_a_10_nm_film_percent": 31, "width_of_hyperbolic_range_eV": 0.0, "absorption_of_a_small_sphere_in_water_um2_per_um3": {"400 to 700 nm": 15, "700 to 1350 nm": 6.3}, "mean_interband_ε2_from_800_to_2500_nm": 28}, "ground_state": {"method": "r²SCAN", "program": "dft", "energy_above_hull_meV_per_atom": 16, "magnetic_order": "none"}, "notes_on_the_results": {"notes": ["The free electrons' plasma energy is 2.86 eV (3.5 along b, 2.9 at 19° from c and 2.0 at 29° from a). The plasmon is given for light polarised in the direction in which the crystal conducts best. That polarisation's ε₁ first rises through zero at 1.92 eV, but with an ε₂ of 13 that is too damped to count as a plasmon. The lowest zero that is sharp, or has little loss, is the plasmon at 14.13 eV.", "For light polarised in the direction in which the crystal conducts best, the ε₂ of the transitions between bands is already over 1 at 0.3 eV, the lowest energy that is looked at, so no onset is given. A clear window, in which it stays under 1 just above the plasmon, is looked for only where the plasmon lies under 5 eV.", "At 633 nm, depending on the polarisation, the reflectance runs from 40 to 44%, a contrast of 4 points.", "The absorption of a small sphere of it in water has no strong, clear peak between 0.5 and 5 eV, but rises to 47 μm² per μm³ by 5 eV. The sphere's plasmon needs ε₁ near −3.5 and a small ε₂.", "From 0.37 eV to 1.92 eV, ε₁ is negative for one polarisation and positive for another, and that is the widest of several such stretches. But to count as hyperbolic it has to be larger in size than ε₂ in both, and no such range is 0.05 eV wide. Within that stretch it comes nearest at 0.80 eV, where ε is −18 + 35i along b and 11 + 20i at 25° from a."]}, "run_times": {"this_property": ["r²SCAN single point with independent-particle optics (9 atoms, 300 k-points, 168 bands, k·p interpolation between the k-points): 2.8 min on 4 vCPUs (AMD EPYC)."]}}